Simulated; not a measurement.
{"formula": "TaNbMnB4", "space_group": "Imm2", "property": "magnetic ground state among collinear orders", "method": {"name": "r²SCAN", "program": "dft", "known_error": "On metals of V to Ni other than oxides and halides in our tests, it told rightly whether a magnet has a net moment or is an antiferromagnet in 82 of 96, made strong magnets' net moments 14% too large on average, and gave moments to 13 of 22 that have no magnetic order. Its competing phases and elements may have used any of our builds. Put on one zero, their energies agreed within 0.13 meV per atom in nine of ten, but about one magnetic run in fifty ended in another state."}, "notes": ["The moments are spins alone, and a site's is that within a sphere whose radius is about 0.4 of its atom's shortest bond.", "A label such as B1 counts that element's sites, in the structure's order.", "The values with spin–orbit coupling rest on a further run, with no atom moved and the spins started along c. All the others leave it out.", "Moments that are too large can reverse the polarisation's sign, as they do in iron.", "In our tests r²SCAN made most magnetic metals' net moments too large, a few by over half. A weak moment can be several times too large, and even a large one may not be real."], "caution": "Some of these results are doubtful; see the notes after them.", "structure": {"cell": {"a": 3.063, "b": 3.236, "c": 13.722}, "sites": [["Ta", "2a", 0, 0, 0], ["Nb", "2b", 0, 0.5, 0.3081], ["Mn", "2a", 0, 0, 0.6287], ["B", "2a", 0, 0, 0.172], ["B", "2a", 0, 0, 0.4443], ["B", "2b", 0, 0.5, 0.7397], ["B", "2b", 0, 0.5, 0.8744]], "relaxed_in": "r²SCAN", "starting_structure": "a calculated one from the Open Quantum Materials Database"}, "values": {"magnetic_order": "ferromagnetic", "kind_of_order_is_decided_in_this_method": true, "net_moment_μB_per_formula_unit": 2.54, "magnetisation_T": 0.43, "site_moments_μB": {"Ta": -0.05, "Mn": 2.62, "B1": -0.04}, "spin_polarisation_at_fermi_level_percent": -16, "with_spin_orbit": {"sizes_of_spin_moments_μB": {"Mn": 2.63}, "net_spin_moment_μB_per_formula_unit": 2.55}, "without_it_on_the_same_k_points": {"sizes_of_spin_moments_μB": {"Mn": 2.63}, "net_spin_moment_μB_per_formula_unit": 2.55}, "list_of_orders": [{"order": "parallel spins", "energy_meV_per_magnetic_atom": 0}, {"order": "spins opposed in none of the Mn–Mn pairs at 3.06 Å, none at 3.24 Å and half at 7.21 Å", "energy_meV_per_magnetic_atom": 13.0}, {"order": "spins opposed in none of the Mn–Mn pairs at 3.06 Å, none at 3.24 Å and all at 7.21 Å", "energy_meV_per_magnetic_atom": 21}, {"order": "spins opposed in all of the Mn–Mn pairs at 3.06 Å, none at 3.24 Å and half at 7.21 Å", "energy_meV_per_magnetic_atom": 51}]}, "ground_state": {"method": "r²SCAN", "program": "dft", "energy_above_hull_meV_per_atom": 24}, "notes_on_the_results": {"notes": ["By their coarse meshes of k-points, the list's energies can be several meV off.", "The polarisation is averaged over about 0.1 eV, and is negative since it favours the minority spin.", "This is the lowest state found from 13 collinear starts. The list's distances and energies, per Mn, are from rougher runs with fewer k-points, on the structure relaxed from parallel spins. With the two compared states relaxed and with the full k-points, the best other state of short period (spins opposed in none of the pairs at 3.06 Å, none at 3.24 Å and all at 7.21 Å) lies 18.0 meV per Mn higher. An order that turns over less often, as with two layers up and two down, or unevenly, as with one spin in four, lies closer to parallel spins, at +10.2 meV per Mn with the full k-points, but isn't counted as the best other state. The list leaves out further states, from +79 up."]}}